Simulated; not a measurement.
{"formula": "Cu2CoTe3", "space_group": "C2/m", "property": "magnetic ground state among collinear orders", "method": {"name": "r²SCAN", "program": "dft", "known_error": "On metals of V to Ni other than oxides and halides in our tests, it told rightly whether a magnet has a net moment or is an antiferromagnet in 82 of 96, made strong magnets' net moments 14% too large on average, and gave moments to 13 of 22 that have no magnetic order. Its competing phases and elements may have used any of our builds. Put on one zero, their energies agreed within 0.13 meV per atom in nine of ten, but about one magnetic run in fifty ended in another state."}, "notes": ["The values leave out spin–orbit coupling."], "caution": "Some of these results are doubtful; see the notes after them.", "values": {"magnetic_order": "none", "kind_of_order_is_decided_in_this_method": false, "net_moment_μB_per_formula_unit": 0.0}, "structure": {"cell": {"a": 19.873, "b": 3.936, "c": 6.791, "beta": 95.71}, "sites": [["Cu", "4i", 0.0293, 0, 0.1672], ["Cu", "4i", 0.2871, 0, 0.5689], ["Co", "4i", 0.3348, 0, 0.9442], ["Te", "4i", 0.1018, 0, 0.8693], ["Te", "4i", 0.245, 0, 0.1995], ["Te", "4i", 0.4142, 0, 0.6525]], "relaxed_in": "r²SCAN", "starting_structure": "a calculated one from the Alexandria database"}, "ground_state": {"method": "r²SCAN", "program": "dft", "energy_above_hull_meV_per_atom": 99}, "notes_on_the_results": {"notes": ["The magnetic order is undecided, since the lowest states are too close to rank with confidence. One of them has a net moment of 0.4 μB per formula unit, and the values are for another.", "This is the lowest state found from seven collinear starts. With the two compared states relaxed and with the full k-points, this state lies 1.0 meV per Co below parallel spins."]}}